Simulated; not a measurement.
{"formula": "NaBa3RhO6", "space_group": "R-3c", "property": "electric field gradients and quadrupole couplings", "method": {"name": "r²SCAN", "program": "dft", "known_error": "In our tests on 74 crystals, none a known magnet or with a U, 83 quadrupole couplings lay typically 10% from the measured ones, but small ones can be far off, and in four salts with nearly degenerate d orbitals Fe's Mössbauer splittings were mostly 1.6 to 3 times too large."}, "notes": ["The gradients are for atoms at rest. Vzz is the tensor's principal value of largest size. A coupling is the size of eQVzz/h, for the isotope's tabulated quadrupole moment Q (Stone, IAEA, INDC(NDS)-0833, 2021).", "The remaining notes are on the crystal's structure and ground state.", "Without a U, r²SCAN can turn an insulating oxide or halide with moments into a metal.", "r²SCAN can give a metal moments that are too large, or that the real one lacks, and can choose the wrong order."], "caution": "Some of these results are doubtful; see the notes after them.", "values": {"sites": {"Na": {"Vzz_1e21_V_per_m2": -1.78, "asymmetry": 0.05, "Vzz_axis": "at 35° to its shortest bond (to O)", "isotope": "23Na", "quadrupole_coupling_size_MHz": 4.48, "highest_NQR_line_MHz": 2.24}, "Ba": {"Vzz_1e21_V_per_m2": -14.0, "asymmetry": 0.57, "isotope": "137Ba", "quadrupole_coupling_size_MHz": 80.1, "highest_NQR_line_MHz": 42.2}, "Rh": {"Vzz_1e21_V_per_m2": 14.6, "asymmetry": 0.26}, "O": {"Vzz_1e21_V_per_m2": 9.21, "asymmetry": 0.44, "isotope": "17O", "quadrupole_coupling_size_MHz": 5.7, "highest_NQR_line_MHz": 1.65}}}, "structure": {"cell": {"a": 10.116, "c": 11.875}, "sites": [["Na", "6a", 0, 0, 0.25], ["Ba", "18e", 0.3582, 0, 0.25], ["Rh", "6b", 0, 0, 0], ["O", "36f", 0.0173, 0.1674, 0.4012]], "relaxed_in": "r²SCAN", "starting_structure": "a calculated one from the Open Quantum Materials Database"}, "ground_state": {"method": "r²SCAN", "program": "dft", "energy_above_hull_meV_per_atom": 0, "magnetic_order": "ferromagnetic"}, "notes_on_the_results": {"notes": ["At Ba, Rh and O, a coarser mesh of k-points may change the gradient by up to a quarter, or by 0.04 × 10²¹ V/m² where it is small.", "The gradients are those of the magnetic state, whose order, uneven filling of the orbitals or slight distortion can give a site a gradient or an asymmetry that the structure's symmetry forbids. Where it makes a site's atoms differ, the largest is given. Vzz runs from −14.0 to −12.6 at Ba and from +6.87 to +9.21 at O. An NQR line leaves out the hyperfine field of that order, which would split it.", "The remaining notes are on the crystal's structure and ground state.", "A distortion to a lower symmetry strains the crystal by up to 0.4% and shifts atoms by up to 0.05 Å, which is averaged out in the structure that is given.", "The ground state leaves out spin–orbit coupling, which is strong on Rh, and can change or remove the moments, and with them the order and any gap."]}, "run_times": {"this_property": ["r²SCAN single point with electric field gradients, 2 runs (44 atoms, spin-polarised): 77 s (72 k-points) and 2.2 min (144 k-points) on 16 vCPUs."]}}